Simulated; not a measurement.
{"formula": "In2SiS3", "space_group": "P-1", "property": "electric field gradients and quadrupole couplings", "method": {"name": "r²SCAN+rVV10", "program": "dft", "known_error": "In our tests on 74 crystals, 83 quadrupole couplings of various elements lay typically 10% from the measured ones, and within 25% four times in five, though small ones can be far off."}, "notes": ["The gradients are for atoms at rest. Vzz is the tensor's principal value of largest size. A coupling is the size of eQVzz/h, for the isotope's tabulated quadrupole moment Q (Stone, IAEA, INDC(NDS)-0833, 2021). A site's number counts its element's sites in the structure's order.", "Spin–orbit coupling is left out, which can move the gradients at and beside In. In our tests it moved some heavy elements' by next to nothing, and Bi's in Bi₂Se₃ by over half.", "The remaining notes are on the crystal's structure and ground state.", "The gap in r²SCAN+rVV10 is typically 20 to 30% too narrow, by our tests."], "caution": "Some of these results are doubtful; see the notes after them.", "values": {"sites": {"In1": {"Vzz_1e21_V_per_m2": -7.58, "asymmetry": 0.49, "Vzz_axis": "towards a neighbouring S", "isotope": "115In", "quadrupole_coupling_size_MHz": 142, "highest_NQR_line_MHz": 23.1}, "In2": {"Vzz_1e21_V_per_m2": -8.18, "asymmetry": 0.35, "Vzz_axis": "at 36° to its shortest bond (to S)", "isotope": "115In", "quadrupole_coupling_size_MHz": 153, "highest_NQR_line_MHz": 25.2}, "Si": {"Vzz_1e21_V_per_m2": 2.44, "asymmetry": 0.97}, "S1": {"Vzz_1e21_V_per_m2": 7.05, "asymmetry": 0.27, "isotope": "33S", "quadrupole_coupling_size_MHz": 11.8, "highest_NQR_line_MHz": 5.99}, "S2": {"Vzz_1e21_V_per_m2": 8.37, "asymmetry": 0.12, "isotope": "33S", "quadrupole_coupling_size_MHz": 14.0, "highest_NQR_line_MHz": 7.04}, "S3": {"Vzz_1e21_V_per_m2": -9.29, "asymmetry": 0.79, "isotope": "33S", "quadrupole_coupling_size_MHz": 15.6, "highest_NQR_line_MHz": 8.56}}}, "structure": {"cell": {"a": 6.272, "b": 6.607, "c": 8.201, "alpha": 113.68, "beta": 93.75, "gamma": 101.52}, "sites": [["In", "2i", -0.0137, 0.1159, 0.3459], ["In", "2i", 0.2857, 0.738, 0.097], ["Si", "2i", 0.4506, 0.5716, 0.6821], ["S", "2i", 0.1219, 0.517, 0.724], ["S", "2i", 0.3246, 0.2708, 0.0784], ["S", "2i", 0.4984, 0.7499, 0.5097]], "relaxed_in": "r²SCAN+rVV10", "starting_structure": "a calculated one from the Alexandria database"}, "ground_state": {"method": "r²SCAN+rVV10", "program": "dft", "energy_above_hull_meV_per_atom": 90, "magnetic_order": "none"}, "notes_on_the_results": {"notes": ["By Löwdin's projections, In1's p orbital along the axis of Vzz holds 0.42 electrons, and the two across it 0.31 each on average; In2's p orbital along the axis of Vzz holds 0.43 electrons, and the two across it 0.32 each on average. These counts move charge from anions to cations, so they compare only between sites with like neighbours, and to about 0.03 electron. In our tests an imbalance of under 0.2 electron followed the gradient poorly.", "Where the asymmetry is near 1, Vzz's sign and axis say little.", "The remaining notes are on the crystal's structure and ground state.", "Another structure of this formula, one built by analogy with a form of Tl₂SiS₃, in space group P-1 too but with its atoms arranged differently, lies 6 meV per atom below the crystal."]}, "run_times": {"this_property": ["r²SCAN+rVV10 single point with electric field gradients (12 atoms, 144 k-points): 9 s on 16 vCPUs (AMD EPYC).", "r²SCAN+rVV10 single point (12 atoms, 144 k-points): 13 s on 16 vCPUs (AMD EPYC).", "Together these used 5.9 vCPU-minutes."]}}